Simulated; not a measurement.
{"series": "COH* → OH* + C*, on the clean faces of conductors", "what_changes": "the face", "about": "These values are gathered from the members' own records, and the series may have further members that aren't given here. A pair of members is compared in the methods that have both. The methods disagree on it if two put it in opposite orders, each by more than any stated margin, and it's otherwise too close to tell if one is within that margin. Signs are counted likewise. A percentage is null where the mean size is within the margin. Agreement between methods doesn't show that they're right.", "quantities": [{"quantity": "the reaction's energy, in eV", "methods_and_checks": ["Plane-wave PAW DFT. rev-vdW-DF2 made the structures and vibrations, from starts that learned potentials proposed, and r²SCAN+rVV10, optB88-vdW and RPBE are single points on those structures. optB88-vdW is close kin to rev-vdW-DF2, so their agreement shows little, and RPBE has no dispersion, so it binds large fragments too weakly. A star marks what is adsorbed. Each fragment is alone in its cell on a clean face, where a film that grows is crowded and rough. Energies are electronic, with no zero-point energy unless they say so. Against 9 binding energies of H, O and small molecules on Ru, Rh and Ir, derived from measurements, the mean absolute error was 0.33 eV (29% of the mean size) in rev-vdW-DF2, 0.49 (43%) in r²SCAN+rVV10, 0.33 (29%) in optB88-vdW and 0.29 (25%) in RPBE. In rev-vdW-DF2, all of them were too strong. RPBE's error is mostly that of NH₃ and two alkanes, which it binds too weakly or not at all. In rev-vdW-DF2, 7 differences between them of over 0.2 eV (0.61 on average) were 25% off, and 100% had the right sign. So rev-vdW-DF2 missed our pass mark (0.2 eV and 25%, with differences under 50% off and 85% right in sign). Trends between faces are barely tested. No measured case had a halogen, a precursor or a large ligand, or was on Mo or a compound."], "members": [{"member": "Al₃Sc(111)", "note": "C* has an atom of C sunk below the slab's outer ones, and lies 0.60 eV in rev-vdW-DF2 under its lowest pose without that. Sites under a face weren't sought, so another face's or fragment's may have been missed.", "rev-vdW-DF2": -2.33, "r²SCAN+rVV10": -2.48, "optB88-vdW": -2.39, "RPBE": -1.99}, {"member": "Al₃Ta(110)", "rev-vdW-DF2": -1.27, "r²SCAN+rVV10": -1.39, "optB88-vdW": -1.38, "RPBE": -1.17}, {"member": "Al₃Ti(110)", "rev-vdW-DF2": -1.27, "r²SCAN+rVV10": -1.44, "optB88-vdW": -1.37, "RPBE": -1.14}, {"member": "C49-TiSi₂(021)", "rev-vdW-DF2": -1.97, "r²SCAN+rVV10": -2.14, "optB88-vdW": -2.04, "RPBE": -1.73}, {"member": "C54-TiSi₂(111)", "note": "C* moves an atom of the slab by 1.31 Å, so it doesn't simply lie on the face as that was cut.", "rev-vdW-DF2": -1.57, "r²SCAN+rVV10": -1.68, "optB88-vdW": -1.64, "RPBE": -1.45}, {"member": "C54-TiSi₂(131)", "note": "C* moves an atom of the slab by 0.88 Å, so it doesn't simply lie on the face as that was cut.", "rev-vdW-DF2": -1.28, "r²SCAN+rVV10": -1.38, "optB88-vdW": -1.44, "RPBE": -1.26}, {"member": "Co(0001)", "rev-vdW-DF2": -0.03, "r²SCAN+rVV10": -0.16, "optB88-vdW": -0.07, "RPBE": 0.3}, {"member": "CoAl(110)", "rev-vdW-DF2": -0.38, "r²SCAN+rVV10": -0.64, "optB88-vdW": -0.45, "RPBE": 0.08}, {"member": "CoSi(100)", "note": "C* moves an atom of the slab by 0.83 Å, so it doesn't simply lie on the face as that was cut. OH* has a moment, but r²SCAN+rVV10 would make the whole slab a magnet. So that method ran without spin, and its energy includes rev-vdW-DF2's change with spin, of -0.00 eV.", "rev-vdW-DF2": -0.45, "r²SCAN+rVV10": -0.53, "optB88-vdW": -0.51, "RPBE": -0.13}, {"member": "CoSi₂(110)", "rev-vdW-DF2": -0.84, "r²SCAN+rVV10": -0.98, "optB88-vdW": -0.91, "RPBE": -0.68}, {"member": "CoSi₂(111)", "note": "C* moves an atom of the slab by 1.04 Å, so it doesn't simply lie on the face as that was cut.", "rev-vdW-DF2": -0.1, "r²SCAN+rVV10": -0.15, "optB88-vdW": -0.18, "RPBE": 0.08}, {"member": "CsCl-type RuSi(110)", "rev-vdW-DF2": -0.23, "r²SCAN+rVV10": -0.34, "optB88-vdW": -0.42, "RPBE": -0.13}, {"member": "Cu(111)", "rev-vdW-DF2": 0.98, "r²SCAN+rVV10": 0.68, "optB88-vdW": 0.95, "RPBE": 1.29}, {"member": "D0₂₃-ZrAl₃(110)", "rev-vdW-DF2": -2.01, "r²SCAN+rVV10": -2.21, "optB88-vdW": -2.12, "RPBE": -1.98}, {"member": "HfN(100)", "rev-vdW-DF2": -1.73, "r²SCAN+rVV10": -2.04, "optB88-vdW": -1.87, "RPBE": -1.94}, {"member": "HfSi(210)", "note": "C* moves an atom of the slab by 0.99 Å, so it doesn't simply lie on the face as that was cut.", "rev-vdW-DF2": -1.02, "r²SCAN+rVV10": -0.96, "optB88-vdW": -1.16, "RPBE": -0.97}, {"member": "Ir(100)", "rev-vdW-DF2": -0.17, "r²SCAN+rVV10": -0.3, "optB88-vdW": -0.18, "RPBE": -0.04}, {"member": "Ir(111)", "rev-vdW-DF2": 0.81, "r²SCAN+rVV10": 0.68, "optB88-vdW": 0.81, "RPBE": 1.01}, {"member": "Ir(211)", "rev-vdW-DF2": -0.09, "r²SCAN+rVV10": -0.24, "optB88-vdW": -0.08, "RPBE": 0.1}, {"member": "IrAl(110)", "rev-vdW-DF2": 0.41, "r²SCAN+rVV10": 0.37, "optB88-vdW": 0.27, "RPBE": 0.87}, {"member": "IrSi(011)", "rev-vdW-DF2": -0.27, "r²SCAN+rVV10": -0.56, "optB88-vdW": -0.22, "RPBE": -0.24}, {"member": "MnP-type RhSi(011)", "rev-vdW-DF2": -0.88, "r²SCAN+rVV10": -1.04, "optB88-vdW": -0.96, "RPBE": -0.93}, {"member": "Mo(110)", "rev-vdW-DF2": -1.45, "r²SCAN+rVV10": -1.63, "optB88-vdW": -1.47, "RPBE": -1.07}, {"member": "Mo(111)", "rev-vdW-DF2": -1.2, "r²SCAN+rVV10": -1.35, "optB88-vdW": -1.27, "RPBE": -1.22}, {"member": "Mo(321)", "rev-vdW-DF2": -1.76, "r²SCAN+rVV10": -1.92, "optB88-vdW": -1.81, "RPBE": -1.79}, {"member": "Mo₃Si(110)", "rev-vdW-DF2": -0.41, "r²SCAN+rVV10": -0.46, "RPBE": -0.37}, {"member": "Mo₅Si₃(110)", "rev-vdW-DF2": -0.27, "r²SCAN+rVV10": -0.37, "optB88-vdW": -0.33, "RPBE": -0.06}, {"member": "NbSi₂(10-12)", "rev-vdW-DF2": -1.31, "r²SCAN+rVV10": -1.38, "optB88-vdW": -1.35, "RPBE": -1.1}, {"member": "Ni(111)", "rev-vdW-DF2": 0.39, "r²SCAN+rVV10": 0.0, "optB88-vdW": 0.36, "RPBE": 0.69}, {"member": "NiAl(100)", "rev-vdW-DF2": -2.58, "r²SCAN+rVV10": -2.9, "optB88-vdW": -2.65, "RPBE": -2.3}, {"member": "NiAl(110)", "rev-vdW-DF2": -0.91, "r²SCAN+rVV10": -1.06, "optB88-vdW": -1.01, "RPBE": -0.62}, {"member": "NiSi(010)", "rev-vdW-DF2": -1.2, "r²SCAN+rVV10": -1.44, "optB88-vdW": -1.22, "RPBE": -1.07}, {"member": "NiSi(111)", "note": "C* moves distant atoms of the slab by up to 0.46 Å, so its energy may include a change of the face itself.", "rev-vdW-DF2": -1.45, "r²SCAN+rVV10": -1.8, "optB88-vdW": -1.52, "RPBE": -1.43}, {"member": "NiSi₂(111)", "rev-vdW-DF2": -0.82, "r²SCAN+rVV10": -0.81, "optB88-vdW": -0.93, "RPBE": -0.87}, {"member": "Ni₂Al₃(10-11)", "rev-vdW-DF2": -2.29, "r²SCAN+rVV10": -2.54, "optB88-vdW": -2.38, "RPBE": -2.19}, {"member": "Pt(111)", "rev-vdW-DF2": 1.29, "r²SCAN+rVV10": 1.1, "optB88-vdW": 1.31, "RPBE": 1.55}, {"member": "PtSi(011)", "note": "COH* moves an atom of the slab by 0.8 Å, so it doesn't simply lie on the face as that was cut.", "rev-vdW-DF2": -0.65, "r²SCAN+rVV10": -0.86, "optB88-vdW": -0.63, "RPBE": -0.67}, {"member": "Rh(100)", "rev-vdW-DF2": -0.43, "r²SCAN+rVV10": -0.61, "optB88-vdW": -0.42, "RPBE": -0.27}, {"member": "Rh(111)", "rev-vdW-DF2": 0.53, "r²SCAN+rVV10": 0.31, "optB88-vdW": 0.53, "RPBE": 0.81}, {"member": "Rh(211)", "rev-vdW-DF2": -0.55, "r²SCAN+rVV10": -0.74, "optB88-vdW": -0.49, "RPBE": -0.36}, {"member": "RhAl(110)", "rev-vdW-DF2": 0.28, "r²SCAN+rVV10": 0.23, "optB88-vdW": 0.11, "RPBE": 0.71}, {"member": "Ru(0001)", "rev-vdW-DF2": -0.27, "r²SCAN+rVV10": -0.45, "optB88-vdW": -0.27, "RPBE": -0.01}, {"member": "Ru(10-11)", "rev-vdW-DF2": -0.77, "r²SCAN+rVV10": -0.98, "optB88-vdW": -0.73, "RPBE": -0.52}, {"member": "Ru(10-15)", "rev-vdW-DF2": -0.94, "r²SCAN+rVV10": -1.07, "optB88-vdW": -0.94, "RPBE": -0.93}, {"member": "RuAl(100)", "rev-vdW-DF2": -1.45, "r²SCAN+rVV10": -1.43, "optB88-vdW": -1.53, "RPBE": -1.6}, {"member": "RuAl(110)", "rev-vdW-DF2": -0.46, "r²SCAN+rVV10": -0.54, "optB88-vdW": -0.53, "RPBE": -0.2}, {"member": "ScSi(010)", "rev-vdW-DF2": -1.7, "r²SCAN+rVV10": -1.76, "optB88-vdW": -1.72, "RPBE": -1.62}, {"member": "TaSi₂(10-12)", "note": "C* moves an atom of the slab by 0.83 Å, so it doesn't simply lie on the face as that was cut.", "rev-vdW-DF2": -0.97, "r²SCAN+rVV10": -1.15, "optB88-vdW": -1.06, "RPBE": -0.81}, {"member": "TiN(100)", "rev-vdW-DF2": -0.65, "r²SCAN+rVV10": -0.88, "optB88-vdW": -0.78, "RPBE": -0.69}, {"member": "Ti₅Si₃(0001)", "note": "COH* has no spin in r²SCAN+rVV10, which would make the slab a stronger magnet. Its energy includes rev-vdW-DF2's change with spin less the clean slab's, of -0.01 eV. COH* had the program's warning on its electronic state: unconfirmed state. C* has no spin in r²SCAN+rVV10, which would make the slab a stronger magnet. Its energy includes rev-vdW-DF2's change with spin less the clean slab's, of 0.00 eV. C* had the program's warning on its electronic state: unconfirmed state. C* has an atom of C sunk below the slab's outer ones, and lies 2.29 eV in rev-vdW-DF2 under its lowest pose without that. Sites under a face weren't sought, so another face's or fragment's may have been missed. OH* has no spin in r²SCAN+rVV10, which would make the slab a stronger magnet. Its energy includes rev-vdW-DF2's change with spin less the clean slab's, of -0.04 eV. OH* had the program's warning on its electronic state: unconfirmed state.", "rev-vdW-DF2": -4.66, "r²SCAN+rVV10": -4.85, "optB88-vdW": -4.67, "RPBE": -4.21}, {"member": "W(110)", "rev-vdW-DF2": -1.26, "r²SCAN+rVV10": -1.48, "optB88-vdW": -1.24, "RPBE": -0.87}, {"member": "ZrSi₂(021)", "rev-vdW-DF2": -2.03, "r²SCAN+rVV10": -2.23, "optB88-vdW": -2.11, "RPBE": -1.83}, {"member": "hexagonal MoSi₂(10-11)", "rev-vdW-DF2": -1.46, "r²SCAN+rVV10": -1.75, "optB88-vdW": -1.48, "RPBE": -1.23}, {"member": "tetragonal MoSi₂(110)", "rev-vdW-DF2": -0.74, "r²SCAN+rVV10": -0.88, "optB88-vdW": -0.8, "RPBE": -0.5}, {"member": "tetragonal MoSi₂(112)", "note": "C* moves distant atoms of the slab by up to 0.43 Å, so its energy may include a change of the face itself.", "rev-vdW-DF2": -0.93, "r²SCAN+rVV10": -1.02, "optB88-vdW": -1.02, "RPBE": -0.94}, {"member": "tetragonal WSi₂(112)", "note": "C* moves distant atoms of the slab by up to 0.41 Å, so its energy may include a change of the face itself.", "rev-vdW-DF2": -1.12, "r²SCAN+rVV10": -1.24, "optB88-vdW": -1.2, "RPBE": -1.14}, {"member": "β-Mo₂N(001)", "rev-vdW-DF2": -1.42, "r²SCAN+rVV10": -1.5, "optB88-vdW": -1.45, "RPBE": -1.3}, {"member": "γ-TiAl(110)", "rev-vdW-DF2": -1.53, "r²SCAN+rVV10": -1.65, "optB88-vdW": -1.62, "RPBE": -1.43}, {"member": "δ-Ni₂Si(100)", "rev-vdW-DF2": -0.39, "r²SCAN+rVV10": -0.58, "optB88-vdW": -0.37, "RPBE": -0.21}, {"member": "ε-TaN(10-11)", "rev-vdW-DF2": -1.31, "r²SCAN+rVV10": -1.46, "optB88-vdW": -1.39, "RPBE": -1.12}, {"member": "η₂-CuAl(001)", "rev-vdW-DF2": -1.59, "r²SCAN+rVV10": -1.52, "optB88-vdW": -1.69, "RPBE": -1.69}, {"member": "θ-CuAl₂(001)", "rev-vdW-DF2": -1.59, "r²SCAN+rVV10": -1.81, "optB88-vdW": -1.66, "RPBE": -1.45}, {"member": "θ-CuAl₂(101)", "note": "C* moves an atom of the slab by 0.9 Å, so it doesn't simply lie on the face as that was cut.", "rev-vdW-DF2": -1.52, "r²SCAN+rVV10": -1.74, "optB88-vdW": -1.57, "RPBE": -1.67}]}, {"quantity": "the barrier, as the rise from the reactants to the highest of them, the top and the products, in eV", "methods_and_checks": ["Plane-wave PAW DFT. rev-vdW-DF2 made the structures and vibrations, from starts that learned potentials proposed, and r²SCAN+rVV10, optB88-vdW and RPBE are single points on those structures. optB88-vdW is close kin to rev-vdW-DF2, so their agreement shows little, and RPBE has no dispersion, so it binds large fragments too weakly. A star marks what is adsorbed. Each fragment is alone in its cell on a clean face, where a film that grows is crowded and rough. Energies are electronic, with no zero-point energy unless they say so. Against 15 barriers of small molecules on Ru, Rh, Ir and NiAl, derived from measurements (three are those of functionals that match molecular beams, one of them RPBE), the mean absolute error was 0.41 eV (46% of the mean size) in rev-vdW-DF2, 0.50 (55%) in r²SCAN+rVV10, 0.35 (39%) in optB88-vdW and 0.16 (18%) in RPBE. On average rev-vdW-DF2 put the 7 from the gas 0.56 eV (77%) too low, the 5 splittings on the surface 0.29 eV (31%) too low and the 3 recombinations 0.28 eV (22%) too high. In rev-vdW-DF2, 29 differences between them of over 0.2 eV (0.87 on average) were 58% off, and 86% had the right sign. So rev-vdW-DF2 missed our pass mark (0.2 eV and 25%, with differences under 50% off and 85% right in sign). RPBE met it. Trends between faces are barely tested. No measured case had a halogen, a precursor or a large ligand, or was on Mo or a silicide."], "members": [{"member": "Al₃Sc(111)", "note": "On the lowest proposed path DFT found no saddle, and its start relaxed straight to the products. C* has an atom of C sunk below the slab's outer ones, and lies 0.60 eV in rev-vdW-DF2 under its lowest pose without that. Sites under a face weren't sought, so another face's or fragment's may have been missed. ", "r²SCAN+rVV10": 0.38, "optB88-vdW": 0.44, "RPBE": 0.65}, {"member": "Al₃Ta(110)", "note": "The minimum just after the top lies 0.37 eV below the products apart, so the way back from there is that much higher.", "rev-vdW-DF2": 0.39, "r²SCAN+rVV10": 0.39, "optB88-vdW": 0.33, "RPBE": 0.52}, {"member": "Al₃Ti(110)", "note": "The minimum just after the top lies 0.39 eV below the products apart, so the way back from there is that much higher.", "rev-vdW-DF2": 0.38, "r²SCAN+rVV10": 0.37, "optB88-vdW": 0.33, "RPBE": 0.5}, {"member": "C49-TiSi₂(021)", "rev-vdW-DF2": 0.22, "r²SCAN+rVV10": 0.28, "optB88-vdW": 0.2, "RPBE": 0.33}, {"member": "C54-TiSi₂(111)", "note": "C* moves an atom of the slab by 1.31 Å, so it doesn't simply lie on the face as that was cut.", "rev-vdW-DF2": 0.24, "r²SCAN+rVV10": 0.27, "optB88-vdW": 0.2, "RPBE": 0.27}, {"member": "C54-TiSi₂(131)", "note": "C* moves an atom of the slab by 0.88 Å, so it doesn't simply lie on the face as that was cut. The top moves an atom of the slab by 0.84 Å, so it doesn't simply lie on the face as that was cut.", "rev-vdW-DF2": 0.32, "r²SCAN+rVV10": 0.29, "optB88-vdW": 0.23, "RPBE": 0.37}, {"member": "Co(0001)", "rev-vdW-DF2": 1.51, "r²SCAN+rVV10": 1.64, "optB88-vdW": 1.48, "RPBE": 1.68}, {"member": "CoAl(110)", "rev-vdW-DF2": 0.97, "r²SCAN+rVV10": 1.1, "optB88-vdW": 0.88, "RPBE": 1.05}, {"member": "CoSi(100)", "note": "C* moves an atom of the slab by 0.83 Å, so it doesn't simply lie on the face as that was cut. OH* has a moment, but r²SCAN+rVV10 would make the whole slab a magnet. So that method ran without spin, and its energy includes rev-vdW-DF2's change with spin, of -0.00 eV.", "rev-vdW-DF2": 0.99, "r²SCAN+rVV10": 1.01, "optB88-vdW": 0.94, "RPBE": 1.23}, {"member": "CoSi₂(110)", "note": "The top moves an atom of the slab by 0.83 Å, so it doesn't simply lie on the face as that was cut.", "rev-vdW-DF2": 1.1, "r²SCAN+rVV10": 1.29, "optB88-vdW": 1.0, "RPBE": 1.29}, {"member": "CoSi₂(111)", "note": "C* moves an atom of the slab by 1.04 Å, so it doesn't simply lie on the face as that was cut. The minimum just after the top lies 0.36 eV below the products apart, so the way back from there is that much higher.", "rev-vdW-DF2": 0.96, "r²SCAN+rVV10": 1.08, "optB88-vdW": 0.88, "RPBE": 1.09}, {"member": "CsCl-type RuSi(110)", "note": "The top moves an atom of the slab by 1.18 Å, so it doesn't simply lie on the face as that was cut. The minimum just after the top lies 0.56 eV below the products apart, so the way back from there is that much higher.", "rev-vdW-DF2": 1.09, "r²SCAN+rVV10": 1.14, "optB88-vdW": 0.91, "RPBE": 1.15}, {"member": "Cu(111)", "note": "The minimum just after the top lies 0.25 eV below the products apart, so the way back from there is that much higher.", "rev-vdW-DF2": 2.16, "r²SCAN+rVV10": 2.09, "optB88-vdW": 2.13, "RPBE": 2.3}, {"member": "D0₂₃-ZrAl₃(110)", "rev-vdW-DF2": 0.0, "r²SCAN+rVV10": 0.0, "optB88-vdW": 0.0, "RPBE": 0.0}, {"member": "HfN(100)", "rev-vdW-DF2": 0.07, "r²SCAN+rVV10": 0.06, "optB88-vdW": 0.04, "RPBE": 0.06}, {"member": "HfSi(210)", "note": "C* moves an atom of the slab by 0.99 Å, so it doesn't simply lie on the face as that was cut.", "rev-vdW-DF2": 0.65, "r²SCAN+rVV10": 0.71, "optB88-vdW": 0.58, "RPBE": 0.63}, {"member": "Ir(100)", "rev-vdW-DF2": 1.34, "r²SCAN+rVV10": 1.41, "optB88-vdW": 1.32, "RPBE": 1.37}, {"member": "Ir(111)", "rev-vdW-DF2": 1.71, "r²SCAN+rVV10": 1.71, "optB88-vdW": 1.7, "RPBE": 1.8}, {"member": "Ir(211)", "rev-vdW-DF2": 1.3, "r²SCAN+rVV10": 1.31, "optB88-vdW": 1.37, "RPBE": 1.58}, {"member": "IrAl(110)", "rev-vdW-DF2": 0.99, "r²SCAN+rVV10": 1.1, "optB88-vdW": 0.87, "RPBE": 1.08}, {"member": "IrSi(011)", "rev-vdW-DF2": 0.96, "r²SCAN+rVV10": 1.03, "optB88-vdW": 0.94, "RPBE": 1.07}, {"member": "MnP-type RhSi(011)", "rev-vdW-DF2": 0.91, "r²SCAN+rVV10": 0.93, "optB88-vdW": 0.93, "RPBE": 1.01}, {"member": "Mo(110)", "rev-vdW-DF2": 0.7, "r²SCAN+rVV10": 0.76, "optB88-vdW": 0.69, "RPBE": 0.87}, {"member": "Mo(111)", "rev-vdW-DF2": 0.34, "r²SCAN+rVV10": 0.36, "optB88-vdW": 0.3, "RPBE": 0.28}, {"member": "Mo(321)", "rev-vdW-DF2": 0.31, "r²SCAN+rVV10": 0.34, "optB88-vdW": 0.28, "RPBE": 0.27}, {"member": "Mo₃Si(110)", "rev-vdW-DF2": 0.8, "r²SCAN+rVV10": 0.85, "optB88-vdW": 0.77, "RPBE": 0.97}, {"member": "Mo₅Si₃(110)", "rev-vdW-DF2": 1.2, "r²SCAN+rVV10": 1.24, "optB88-vdW": 1.18, "RPBE": 1.4}, {"member": "NbSi₂(10-12)", "rev-vdW-DF2": 0.61, "r²SCAN+rVV10": 0.7, "optB88-vdW": 0.57, "RPBE": 0.69}, {"member": "Ni(111)", "rev-vdW-DF2": 1.79, "r²SCAN+rVV10": 1.74, "optB88-vdW": 1.74, "RPBE": 1.91}, {"member": "NiAl(100)", "note": "On a rigid slab the saddle has no imaginary mode, so its lowest one is left out of the rates.", "rev-vdW-DF2": 0.32, "r²SCAN+rVV10": 0.22, "optB88-vdW": 0.34, "RPBE": 0.68}, {"member": "NiAl(110)", "rev-vdW-DF2": 0.32, "r²SCAN+rVV10": 0.3, "optB88-vdW": 0.26, "RPBE": 0.51}, {"member": "NiSi(010)", "rev-vdW-DF2": 0.44, "r²SCAN+rVV10": 0.36, "optB88-vdW": 0.49, "RPBE": 0.62}, {"member": "NiSi(111)", "note": "C* moves distant atoms of the slab by up to 0.46 Å, so its energy may include a change of the face itself.", "rev-vdW-DF2": 0.32, "r²SCAN+rVV10": 0.23, "optB88-vdW": 0.26}, {"member": "NiSi₂(111)", "rev-vdW-DF2": 0.65, "r²SCAN+rVV10": 0.65, "optB88-vdW": 0.62, "RPBE": 0.76}, {"member": "Ni₂Al₃(10-11)", "rev-vdW-DF2": 0.12, "r²SCAN+rVV10": 0.09, "optB88-vdW": 0.08, "RPBE": 0.24}, {"member": "Pt(111)", "rev-vdW-DF2": 2.0, "r²SCAN+rVV10": 1.95, "optB88-vdW": 2.02, "RPBE": 2.16}, {"member": "PtSi(011)", "note": "COH* moves an atom of the slab by 0.8 Å, so it doesn't simply lie on the face as that was cut.", "rev-vdW-DF2": 1.45, "r²SCAN+rVV10": 1.51, "optB88-vdW": 1.48, "RPBE": 1.55}, {"member": "Rh(100)", "rev-vdW-DF2": 1.14, "r²SCAN+rVV10": 1.15, "optB88-vdW": 1.14, "RPBE": 1.18}, {"member": "Rh(111)", "rev-vdW-DF2": 1.71, "r²SCAN+rVV10": 1.7, "optB88-vdW": 1.69, "RPBE": 1.79}, {"member": "Rh(211)", "rev-vdW-DF2": 0.92, "r²SCAN+rVV10": 0.9, "optB88-vdW": 0.94, "RPBE": 1.13}, {"member": "RhAl(110)", "rev-vdW-DF2": 0.99, "r²SCAN+rVV10": 1.07, "optB88-vdW": 0.89, "RPBE": 1.08}, {"member": "Ru(0001)", "rev-vdW-DF2": 1.15, "r²SCAN+rVV10": 1.13, "optB88-vdW": 1.13, "RPBE": 1.24}, {"member": "Ru(10-11)", "rev-vdW-DF2": 1.01, "r²SCAN+rVV10": 1.03, "optB88-vdW": 1.01, "RPBE": 1.05}, {"member": "Ru(10-15)", "rev-vdW-DF2": 0.37, "r²SCAN+rVV10": 0.36, "optB88-vdW": 0.34, "RPBE": 0.52}, {"member": "RuAl(100)", "rev-vdW-DF2": 0.04, "r²SCAN+rVV10": 0.05, "optB88-vdW": 0.01, "RPBE": 0.03}, {"member": "RuAl(110)", "rev-vdW-DF2": 0.86, "r²SCAN+rVV10": 0.93, "optB88-vdW": 0.8, "RPBE": 0.99}, {"member": "ScSi(010)", "note": "On the lowest proposed path DFT found no saddle, and its start relaxed straight to the products.", "rev-vdW-DF2": 0.0, "r²SCAN+rVV10": 0.0, "optB88-vdW": 0.01, "RPBE": 0.0}, {"member": "TaSi₂(10-12)", "note": "C* moves an atom of the slab by 0.83 Å, so it doesn't simply lie on the face as that was cut.", "rev-vdW-DF2": 0.66, "r²SCAN+rVV10": 0.68, "optB88-vdW": 0.59, "RPBE": 0.69}, {"member": "TiN(100)", "rev-vdW-DF2": 0.32, "r²SCAN+rVV10": 0.28, "optB88-vdW": 0.26, "RPBE": 0.4}, {"member": "Ti₅Si₃(0001)", "note": "COH* has no spin in r²SCAN+rVV10, which would make the slab a stronger magnet. Its energy includes rev-vdW-DF2's change with spin less the clean slab's, of -0.01 eV. COH* had the program's warning on its electronic state: unconfirmed state. C* has no spin in r²SCAN+rVV10, which would make the slab a stronger magnet. Its energy includes rev-vdW-DF2's change with spin less the clean slab's, of 0.00 eV. C* had the program's warning on its electronic state: unconfirmed state. C* has an atom of C sunk below the slab's outer ones, and lies 2.29 eV in rev-vdW-DF2 under its lowest pose without that. Sites under a face weren't sought, so another face's or fragment's may have been missed. OH* has no spin in r²SCAN+rVV10, which would make the slab a stronger magnet. Its energy includes rev-vdW-DF2's change with spin less the clean slab's, of -0.04 eV. OH* had the program's warning on its electronic state: unconfirmed state. The top has no spin in r²SCAN+rVV10, which would make the slab a stronger magnet. Its energy includes rev-vdW-DF2's change with spin less the clean slab's, of -0.01 eV. The top had the program's warning on its electronic state: unconfirmed state.", "r²SCAN+rVV10": 0.5, "optB88-vdW": 0.44, "RPBE": 0.48}, {"member": "W(110)", "rev-vdW-DF2": 0.72, "r²SCAN+rVV10": 0.75, "optB88-vdW": 0.7, "RPBE": 0.83}, {"member": "ZrSi₂(021)", "rev-vdW-DF2": 0.33, "r²SCAN+rVV10": 0.38, "optB88-vdW": 0.3, "RPBE": 0.4}, {"member": "hexagonal MoSi₂(10-11)", "rev-vdW-DF2": 0.69, "r²SCAN+rVV10": 0.68, "optB88-vdW": 0.69, "RPBE": 0.9}, {"member": "tetragonal MoSi₂(110)", "rev-vdW-DF2": 0.85, "r²SCAN+rVV10": 0.88, "optB88-vdW": 0.81, "RPBE": 1.04}, {"member": "tetragonal MoSi₂(112)", "note": "C* moves distant atoms of the slab by up to 0.43 Å, so its energy may include a change of the face itself.", "rev-vdW-DF2": 1.07, "r²SCAN+rVV10": 1.21, "optB88-vdW": 1.02, "RPBE": 1.2}, {"member": "tetragonal WSi₂(112)", "note": "C* moves distant atoms of the slab by up to 0.41 Å, so its energy may include a change of the face itself. The top moves an atom of the slab by 1.01 Å, so it doesn't simply lie on the face as that was cut.", "rev-vdW-DF2": 0.96, "r²SCAN+rVV10": 1.07, "optB88-vdW": 0.9, "RPBE": 1.08}, {"member": "β-Mo₂N(001)", "rev-vdW-DF2": 0.07, "r²SCAN+rVV10": 0.07, "optB88-vdW": 0.07, "RPBE": 0.08}, {"member": "γ-TiAl(110)", "rev-vdW-DF2": 0.07, "r²SCAN+rVV10": 0.09, "optB88-vdW": 0.04, "RPBE": 0.06}, {"member": "δ-Ni₂Si(100)", "rev-vdW-DF2": 1.09, "r²SCAN+rVV10": 1.06, "optB88-vdW": 1.11, "RPBE": 1.18}, {"member": "ε-TaN(10-11)", "rev-vdW-DF2": 0.72, "r²SCAN+rVV10": 0.78, "optB88-vdW": 0.67, "RPBE": 0.77}, {"member": "η₂-CuAl(001)", "rev-vdW-DF2": 0.11, "r²SCAN+rVV10": 0.11, "optB88-vdW": 0.07, "RPBE": 0.1}, {"member": "θ-CuAl₂(001)", "rev-vdW-DF2": 0.38, "r²SCAN+rVV10": 0.34, "optB88-vdW": 0.31, "RPBE": 0.52}, {"member": "θ-CuAl₂(101)", "note": "C* moves an atom of the slab by 0.9 Å, so it doesn't simply lie on the face as that was cut. The minimum just after the top lies 0.29 eV below the products apart, so the way back from there is that much higher.", "rev-vdW-DF2": 0.16, "r²SCAN+rVV10": 0.15, "optB88-vdW": 0.1, "RPBE": 0.14}]}]}